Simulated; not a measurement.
{"formula": "NbGaGe", "space_group": "Cmcm", "property": "relaxed structure and formation energy", "method": {"name": "r²SCAN", "program": "dft", "known_error": "On alloys and other crystals with few anions or none in our tests, it missed measured formation enthalpies by 0.05 eV per atom and volumes by 1.5% on average. Its competing phases and elements may have used any of our builds. Put on one zero, their energies agreed within 0.13 meV per atom in nine of ten, but about one magnetic run in fifty ended in another state."}, "notes": ["A learned potential took the relaxation's first steps, and DFT finished it. No distortion of lower symmetry was looked for, except any that an order of spins or orbitals brings, so the crystal may be unstable against one.", "The hull is built from a list of measured and predicted phases of these elements, in the same method. Most of those were relaxed by a learned potential and then loosely by DFT, which in a few left the potential's cell as it was.", "In our tests the cohesive energies of 22 transition metals missed by 0.4 eV per atom on average, and a compound carries its elements' errors in proportion.", "The states at the Fermi level are averaged over about 0.1 eV.", "The formation energy is relative to bcc Nb, α-Ga and diamond Ge.", "Our list of phases has no other structure of this formula, so none was compared."], "structure": {"cell": {"a": 3.677, "b": 14.437, "c": 3.682}, "sites": [["Nb", "4c", 0, 0.1005, 0.25], ["Ga", "4c", 0, 0.7491, 0.25], ["Ge", "4c", 0, 0.4343, 0.25]], "relaxed_in": "r²SCAN", "before_relaxation": {"source": "a calculated one from the Alexandria database", "space_group": "Cmcm", "cell": {"a": 3.698, "b": 14.507, "c": 3.723}, "sites": [["Nb", "4c", 0, 0.1002, 0.25], ["Ga", "4c", 0, 0.7493, 0.25], ["Ge", "4c", 0, 0.4336, 0.25]]}}, "values": {"formation_energy_eV_per_atom": -0.353, "energy_above_hull_meV_per_atom": 13, "cohesive_energy_eV_per_atom": 4.74, "band_gap_eV": 0.0, "states_at_fermi_level_per_eV_per_atom": 0.24, "unenhanced_sommerfeld_coefficient_mJ_per_K2_per_mol_of_atoms": 0.57, "density_g_per_cm3": 8.0, "volume_Å3_per_atom": 16.29, "magnetic_order": "none", "dimensions_of_bonding": 3, "is_polar": false, "nearest_neighbours_Å": {"Ga–Ga": 2.6, "Ge–Ge": 2.64, "Nb–Ge": 2.65}, "neighbours": {"Nb": "6 Ge (4 at 2.65 and 2 at 3.02 Å), 4 Ga (2 at 2.82 and 2 at 2.85 Å) and 2 Nb at 3.44 Å", "Ga": "4 Ga at 2.60 Å, 4 Nb (2 at 2.82 and 2 at 2.85 Å) and 4 Ge (2 at 3.22 and 2 at 3.25 Å)", "Ge": "2 Ge at 2.64 Å, 6 Nb (4 at 2.65 and 2 at 3.02 Å) and 4 Ga (2 at 3.22 and 2 at 3.25 Å)"}, "lowest_mixture_of_other_formulas": [{"formula": "NbGa3", "space_group": "I4/mmm", "share_of_atoms": 0.444, "formation_energy_eV_per_atom": -0.348, "structure_is_from": "the Materials Project"}, {"formula": "NbGe2", "space_group": "P6_222", "share_of_atoms": 0.429, "formation_energy_eV_per_atom": -0.329, "structure_is_from": "the Materials Project"}, {"formula": "Nb5Ge3", "space_group": "I4/mcm", "share_of_atoms": 0.127, "formation_energy_eV_per_atom": -0.555, "structure_is_from": "Alexandria"}], "energy_above_that_mixture_meV_per_atom": 13}, "notes_on_the_results": {"notes": ["The relaxed crystal is itself among the listed phases, one from Alexandria.", "No lower state came from starting with parallel spins.", "It has no gap, as the valence and conduction bands overlap, by at least 0.62 eV."]}, "run_times": {"relaxation_and_ground_state": ["The learned potential PET-MAD, first guess at the structure, which DFT may not use (6 atoms): 13 s on 4 vCPUs (Intel Xeon).", "r²SCAN single point, 5 runs (6 atoms): from 4 s (320 k-points, light settings) to 21 s (1,080 k-points) on 4 vCPUs, summing to 61 s.", "r²SCAN relaxation (6 atoms, 400 k-points, 7 steps): 19 s on 4 vCPUs (Intel Xeon 6975P-C).", "r²SCAN single point with band energies, 3 runs (6 atoms, 540 k-points): from 7 s (bands at 36 k-points) to 12 s (bands at 30 k-points) on 4 vCPUs, summing to 31 s.", "r²SCAN single point with band energies (6 atoms, 540 k-points, bands at 1,236 k-points): 9 s on 16 vCPUs (AMD EPYC).", "Together these used 11 vCPU-minutes."]}}